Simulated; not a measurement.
{"formula": "KZnB3O6", "space_group": "P-1", "property": "band gap under pressure", "method": {"name": "r²SCAN, from cells of slightly less and more volume with the shape and atoms relaxed, at 0 K", "program": "dft", "known_error": "In our tests of r²SCAN on nine mostly stiff crystals without moments, the gap's dE/d ln V was on average 1.0 eV from the measured one and its dE/dP 7 meV per GPa, though a soft crystal's error per GPa can be many times that."}, "notes": ["The remaining notes are on the crystal's structure and ground state.", "The gap in r²SCAN is typically 20 to 30% too narrow, by our tests."], "structure": {"cell": {"a": 6.737, "b": 6.927, "c": 7.058, "alpha": 63.16, "beta": 72.05, "gamma": 68.97}, "sites": [["K", "2i", 0.2413, 0.2049, 0.4212], ["Zn", "2i", 0.1733, 0.8522, 0.1284], ["B", "2i", 0.2033, 0.3165, 0.8331], ["B", "2i", 0.2555, 0.6805, 0.5662], ["B", "2i", 0.4039, 0.5055, 0.9057], ["O", "2i", 0.1292, 0.1389, 0.8815], ["O", "2i", 0.1761, 0.4931, 0.6342], ["O", "2i", 0.2198, 0.8513, 0.3798], ["O", "2i", 0.3032, 0.3276, 0.9675], ["O", "2i", 0.3585, 0.5832, 0.0841], ["O", "2i", 0.3617, 0.6862, 0.7013]], "relaxed_in": "r²SCAN", "starting_structure": "a measured one from the Crystallography Open Database"}, "values": {"gap_slope_with_pressure_meV_per_GPa": 120, "gap_slope_with_log_volume_eV": -3.89, "least_direct_gap_slope_with_log_volume_eV": -3.94, "hydrostatic_bulk_modulus_GPa": 32.4}, "ground_state": {"method": "r²SCAN", "program": "dft", "energy_above_hull_meV_per_atom": 6, "band_gap_eV": 5.13, "magnetic_order": "none"}, "notes_on_the_results": {"notes": ["With 2% less and more volume (steps of 0.02 in ln V), and the shape and atoms relaxed, the pressure changes by +0.65 and −0.65 GPa, which is a bulk modulus of 32.4 GPa. Each 1% of volume changes a by 0.70%, b by −0.08% and c by 0.04%, and the angles too.", "The r²SCAN gap changes by +80 meV when squeezed and by −75 meV when stretched, so dE/d ln V is −3.89 eV and dE/dP is 119.9 meV per GPa.", "The least direct gap changes by +81 meV when squeezed and by −77 meV when stretched, so its dE/d ln V is −3.94 eV and its dE/dP is 121.7 meV per GPa."]}, "run_times": {"this_property": ["r²SCAN relaxation in a fixed cell, 11 runs (22 atoms, 150 k-points): from 20 s (1 step) to 53 s (6 steps) on 16 vCPUs (AMD EPYC), summing to 6.6 min.", "r²SCAN single point with band energies, 3 runs (22 atoms, bands at 70 k-points): from 8 s (36 k-points) to 12 s (48 k-points) on 16 vCPUs (AMD EPYC), summing to 32 s.", "Together these used 1.9 vCPU-hours."]}}